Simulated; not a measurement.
{"material": "amorphous Zr₀.₉Sc₀.₁O₁.₁₉N₀.₅₁ on GaN", "family": "amorphous insulators on GaN and silicon carbide", "design": {"channel": "GaN", "host": "Zr", "guest": "Sc", "share": 0.1, "nitrogen": 0.3}, "what": "one periodic stack of amorphous Zr₀.₉Sc₀.₁O₁.₁₉N₀.₅₁ and GaN(0001), with two interfaces", "formula": "Ga120Sc4Zr36H18N142O54", "method": "Quenched from the melt with the learned potential PET-MAD, and partly relaxed in r²SCAN with the channel's inner planes held. The barriers use this stack's line-up, HSE06 edges for the channel, and dielectric-dependent PBE0 edges for the vibrating glass. The channel is two mirrored halves, whose backs are capped with hydrogen and face each other across a gap.", "check_against_measurements": {"summary": "Barriers for holes were compared with 18 photoemission values from three groups, mostly of simple oxides on GaN. A change of insulator within one group's values was 0.63 eV off, against 1.03 eV for predicting no change, but among the metal oxides alone it was hardly better than predicting no change. Barriers for electrons failed the same check (1.6 eV off, no better than no change), and oxynitrides, the interface's own dipole and the other properties are unchecked.", "properties": {"barrier for holes": {"bar": "missed, with an error in a change of 0.63 eV, where 0.5 was allowed and predicting no change gives 1.03", "least_change_taken_as_resolved": "0.65 eV"}}, "failed": {"barrier for electrons": "an error in a change of 1.63 eV, against a bar of 0.50 and 1.60 for predicting no change"}}, "known_limit": "Against 12 measured cases on GaN and SiC, ten of this method's conduction edges were within about 0.8 eV, as often high as low. MgO's was about 3 eV too low, and that of an oxide of Al and Ti 1.5 eV too high. So a change in the barrier for electrons between insulators was no better than predicting none.", "caveats": ["By our own rule, a cell is partly crystallised if its cations' strongest Bragg peak is over half a perfect crystal's. Glassy ones have 0.15 to 0.4 of it, and some lie between.", "The hybrid's gaps of these glasses can miss those of real films by about 2 eV either way. Silica's is 9.9 eV against a measured 8.9 (Afanas'ev and Stesmans, 2000), and MgO's barriers on GaN are 2.3 eV for holes and 0.1 for electrons, against a measured 1.2 and 2.8 (Supardan and colleagues, 2019)."], "against_photoemission": "This very pair wasn't compared. In the check's ZrO₂ on GaN, the insulator's conduction edge over the channel's valence edge is 0.32 eV below one group's measured value, and the barrier for holes is 0.75 eV above one group's measured value. Nitrogen moves the valence edge, and this design may miss by another amount.", "quench_ps": 13.8, "partly_crystallised": false, "strongest_bragg_peak_of_the_cations": 0.376, "barriers_ev": {"electrons": 1.094, "holes": -0.372}, "r2scan_gap_at_one_k_point_ev": 1.589, "largest_force_left_ev_angstrom": 0.044, "structure_from_learned_potential": {"lattice_angstrom": [[9.567, 5.524, 0.0], [-9.567, 5.524, 0.0], [0.0, 0.0, 45.546]], "sites_fractional": [["Ga", 0.0021, 0.5009, 0.6159], ["Ga", 0.1695, 0.8358, 0.6163], ["Ga", 0.0088, 0.0013, 0.6149], ["Ga", 0.1665, 0.333, 0.6193], ["Ga", 0.3348, 0.6671, 0.6139], ["Ga", 0.3344, 0.1685, 0.6171], ["Ga", 0.4982, 0.4981, 0.617], ["Ga", 0.6652, 0.8305, 0.6131], ["Ga", 0.507, 0.0054, 0.6154], ["Ga", 0.6682, 0.335, 0.6159], ["Ga", 0.8331, 0.6659, 0.6151], ["Ga", 0.8372, 0.1678, 0.6138], ["N", 0.1676, 0.6685, 0.6019], ["N", 0.3369, 0.0028, 0.6026], ["N", 0.17, 0.1703, 0.6021], ["N", 0.3326, 0.4983, 0.6023], ["N", 0.5016, 0.8368, 0.6009], ["N", 0.5009, 0.3331, 0.6026], ["N", 0.6656, 0.663, 0.6015], ["N", 0.8377, 0.9986, 0.602], ["N", 0.6707, 0.1705, 0.6015], ["N", 0.8349, 0.4996, 0.602], ["N", 0.0014, 0.8317, 0.6018], ["N", 0.0035, 0.3355, 0.6022], ["Ga", 0.1666, 0.6671, 0.5589], ["Ga", 0.3337, 0.0008, 0.5593], ["Ga", 0.1676, 0.168, 0.5592], ["Ga", 0.3329, 0.4988, 0.5593], ["Ga", 0.4999, 0.834, 0.5582], ["Ga", 0.4997, 0.3331, 0.5594], ["Ga", 0.6661, 0.6652, 0.5587], ["Ga", 0.8343, 0.9998, 0.5586], ["Ga", 0.6669, 0.1673, 0.5586], ["Ga", 0.8337, 0.4996, 0.5589], ["Ga", 0.0002, 0.833, 0.5588], ["Ga", 0.0018, 0.3344, 0.5592], ["N", 0.0, 0.5, 0.545], ["N", 0.1667, 0.8333, 0.545], ["N", 0.0, 0.0, 0.545], ["N", 0.1667, 0.3333, 0.545], ["N", 0.3333, 0.6667, 0.545], ["N", 0.3333, 0.1667, 0.545], ["N", 0.5, 0.5, 0.545], ["N", 0.6667, 0.8333, 0.545], ["N", 0.5, 0.0, 0.545], ["N", 0.6667, 0.3333, 0.545], ["N", 0.8333, 0.6667, 0.545], ["N", 0.8333, 0.1667, 0.545], ["Ga", 0.0, 0.5, 0.502], ["Ga", 0.1667, 0.8333, 0.502], ["Ga", 0.0, 0.0, 0.502], ["Ga", 0.1667, 0.3333, 0.502], ["Ga", 0.3333, 0.6667, 0.502], ["Ga", 0.3333, 0.1667, 0.502], ["Ga", 0.5, 0.5, 0.502], ["Ga", 0.6667, 0.8333, 0.502], ["Ga", 0.5, 0.0, 0.502], ["Ga", 0.6667, 0.3333, 0.502], ["Ga", 0.8333, 0.6667, 0.502], ["Ga", 0.8333, 0.1667, 0.502], ["N", 0.1667, 0.6667, 0.4879], ["N", 0.3333, 1.0, 0.4879], ["N", 0.1667, 0.1667, 0.4879], ["N", 0.3333, 0.5, 0.4879], ["N", 0.5, 0.8333, 0.4879], ["N", 0.5, 0.3333, 0.4879], ["N", 0.6667, 0.6667, 0.4879], ["N", 0.8333, 1.0, 0.4879], ["N", 0.6667, 0.1667, 0.4879], ["N", 0.8333, 0.5, 0.4879], ["N", 0.0, 0.8333, 0.4879], ["N", 1.0, 0.3333, 0.4879], ["Ga", 0.1667, 0.6667, 0.445], ["Ga", 0.3333, 1.0, 0.445], ["Ga", 0.1667, 0.1667, 0.445], ["Ga", 0.3333, 0.5, 0.445], ["Ga", 0.5, 0.8333, 0.445], ["Ga", 0.5, 0.3333, 0.445], ["Ga", 0.6667, 0.6667, 0.445], ["Ga", 0.8333, 1.0, 0.445], ["Ga", 0.6667, 0.1667, 0.445], ["Ga", 0.8333, 0.5, 0.445], ["Ga", 0.0, 0.8333, 0.445], ["Ga", 1.0, 0.3333, 0.445], ["N", 0.0, 0.5, 0.4309], ["N", 0.1667, 0.8333, 0.4309], ["N", 0.0, 0.0, 0.4309], ["N", 0.1667, 0.3333, 0.4309], ["N", 0.3333, 0.6667, 0.4309], ["N", 0.3333, 0.1667, 0.4309], ["N", 0.5, 0.5, 0.4309], ["N", 0.6667, 0.8333, 0.4309], ["N", 0.5, 0.0, 0.4309], ["N", 0.6667, 0.3333, 0.4309], ["N", 0.8333, 0.6667, 0.4309], ["N", 0.8333, 0.1667, 0.4309], ["Ga", 0.0, 0.5, 0.3879], ["Ga", 0.1667, 0.8333, 0.3879], ["Ga", 0.0, 0.0, 0.3879], ["Ga", 0.1667, 0.3333, 0.3879], ["Ga", 0.3333, 0.6667, 0.3879], ["Ga", 0.3333, 0.1667, 0.3879], ["Ga", 0.5, 0.5, 0.3879], ["Ga", 0.6667, 0.8333, 0.3879], ["Ga", 0.5, 0.0, 0.3879], ["Ga", 0.6667, 0.3333, 0.3879], ["Ga", 0.8333, 0.6667, 0.3879], ["Ga", 0.8333, 0.1667, 0.3879], ["N", 0.1667, 0.6667, 0.3739], ["N", 0.3333, 1.0, 0.3739], ["N", 0.1667, 0.1667, 0.3739], ["N", 0.3333, 0.5, 0.3739], ["N", 0.5, 0.8333, 0.3739], ["N", 0.5, 0.3333, 0.3739], ["N", 0.6667, 0.6667, 0.3739], ["N", 0.8333, 1.0, 0.3739], ["N", 0.6667, 0.1667, 0.3739], ["N", 0.8333, 0.5, 0.3739], ["N", 0.0, 0.8333, 0.3739], ["N", 1.0, 0.3333, 0.3739], ["H", 0.3333, 1.0, 0.3515], ["H", 0.1667, 0.1667, 0.3515], ["H", 0.3333, 0.5, 0.3515], ["H", 0.5, 0.8333, 0.3515], ["H", 0.6667, 0.6667, 0.3515], ["H", 0.6667, 0.1667, 0.3515], ["H", 0.8333, 0.5, 0.3515], ["H", 0.0, 0.8333, 0.3515], ["H", 1.0, 0.3333, 0.3515], ["Ga", 0.9985, 0.5037, 0.9985], ["Ga", 0.1653, 0.8357, 0.9993], ["Ga", 0.9991, 0.0012, 0.0008], ["Ga", 0.1663, 0.3367, 0.0078], ["Ga", 0.3324, 0.6723, 0.0017], ["Ga", 0.3374, 0.1705, 0.9983], ["Ga", 0.5023, 0.505, 0.0012], ["Ga", 0.6705, 0.8401, 0.0011], ["Ga", 0.4989, 0.0035, 0.9998], ["Ga", 0.6652, 0.3371, 0.9999], ["Ga", 0.832, 0.6687, 0.9996], ["Ga", 0.8299, 0.1706, 0.0009], ["N", 0.1647, 0.6699, 0.0144], ["N", 0.3318, 0.0025, 0.0134], ["N", 0.1694, 0.1694, 0.0132], ["N", 0.3334, 0.5046, 0.0146], ["N", 0.5015, 0.8385, 0.0145], ["N", 0.4988, 0.3352, 0.0144], ["N", 0.668, 0.6723, 0.0143], ["N", 0.8365, 0.0072, 0.0149], ["N", 0.6637, 0.1698, 0.0142], ["N", 0.8312, 0.5016, 0.0141], ["N", 0.9997, 0.8353, 0.014], ["N", 0.9989, 0.3367, 0.0142], ["Ga", 0.1657, 0.6671, 0.057], ["Ga", 0.3331, 0.9999, 0.0566], ["Ga", 0.1676, 0.1652, 0.0575], ["Ga", 0.3352, 0.5024, 0.0582], ["Ga", 0.5007, 0.8347, 0.0572], ["Ga", 0.5002, 0.333, 0.057], ["Ga", 0.6678, 0.6678, 0.0572], ["Ga", 0.8337, 0.0008, 0.0574], ["Ga", 0.6658, 0.1671, 0.0571], ["Ga", 0.833, 0.5002, 0.0567], ["Ga", 1.0, 0.8327, 0.0569], ["Ga", 0.9979, 0.334, 0.0578], ["N", 0.0, 0.5, 0.0711], ["N", 0.1667, 0.8333, 0.0711], ["N", 0.0, 0.0, 0.0711], ["N", 0.1667, 0.3333, 0.0711], ["N", 0.3333, 0.6667, 0.0711], ["N", 0.3333, 0.1667, 0.0711], ["N", 0.5, 0.5, 0.0711], ["N", 0.6667, 0.8333, 0.0711], ["N", 0.5, 0.0, 0.0711], ["N", 0.6667, 0.3333, 0.0711], ["N", 0.8333, 0.6667, 0.0711], ["N", 0.8333, 0.1667, 0.0711], ["Ga", 0.0, 0.5, 0.114], ["Ga", 0.1667, 0.8333, 0.114], ["Ga", 0.0, 0.0, 0.114], ["Ga", 0.1667, 0.3333, 0.114], ["Ga", 0.3333, 0.6667, 0.114], ["Ga", 0.3333, 0.1667, 0.114], ["Ga", 0.5, 0.5, 0.114], ["Ga", 0.6667, 0.8333, 0.114], ["Ga", 0.5, 0.0, 0.114], ["Ga", 0.6667, 0.3333, 0.114], ["Ga", 0.8333, 0.6667, 0.114], ["Ga", 0.8333, 0.1667, 0.114], ["N", 0.1667, 0.6667, 0.1281], ["N", 0.3333, 1.0, 0.1281], ["N", 0.1667, 0.1667, 0.1281], ["N", 0.3333, 0.5, 0.1281], ["N", 0.5, 0.8333, 0.1281], ["N", 0.5, 0.3333, 0.1281], ["N", 0.6667, 0.6667, 0.1281], ["N", 0.8333, 1.0, 0.1281], ["N", 0.6667, 0.1667, 0.1281], ["N", 0.8333, 0.5, 0.1281], ["N", 0.0, 0.8333, 0.1281], ["N", 1.0, 0.3333, 0.1281], ["Ga", 0.1667, 0.6667, 0.1711], ["Ga", 0.3333, 1.0, 0.1711], ["Ga", 0.1667, 0.1667, 0.1711], ["Ga", 0.3333, 0.5, 0.1711], ["Ga", 0.5, 0.8333, 0.1711], ["Ga", 0.5, 0.3333, 0.1711], ["Ga", 0.6667, 0.6667, 0.1711], ["Ga", 0.8333, 1.0, 0.1711], ["Ga", 0.6667, 0.1667, 0.1711], ["Ga", 0.8333, 0.5, 0.1711], ["Ga", 0.0, 0.8333, 0.1711], ["Ga", 1.0, 0.3333, 0.1711], ["N", 0.0, 0.5, 0.1851], ["N", 0.1667, 0.8333, 0.1851], ["N", 0.0, 0.0, 0.1851], ["N", 0.1667, 0.3333, 0.1851], ["N", 0.3333, 0.6667, 0.1851], ["N", 0.3333, 0.1667, 0.1851], ["N", 0.5, 0.5, 0.1851], ["N", 0.6667, 0.8333, 0.1851], ["N", 0.5, 0.0, 0.1851], ["N", 0.6667, 0.3333, 0.1851], ["N", 0.8333, 0.6667, 0.1851], ["N", 0.8333, 0.1667, 0.1851], ["Ga", 0.0, 0.5, 0.2281], ["Ga", 0.1667, 0.8333, 0.2281], ["Ga", 0.0, 0.0, 0.2281], ["Ga", 0.1667, 0.3333, 0.2281], ["Ga", 0.3333, 0.6667, 0.2281], ["Ga", 0.3333, 0.1667, 0.2281], ["Ga", 0.5, 0.5, 0.2281], ["Ga", 0.6667, 0.8333, 0.2281], ["Ga", 0.5, 0.0, 0.2281], ["Ga", 0.6667, 0.3333, 0.2281], ["Ga", 0.8333, 0.6667, 0.2281], ["Ga", 0.8333, 0.1667, 0.2281], ["N", 0.1667, 0.6667, 0.2421], ["N", 0.3333, 1.0, 0.2421], ["N", 0.1667, 0.1667, 0.2421], ["N", 0.3333, 0.5, 0.2421], ["N", 0.5, 0.8333, 0.2421], ["N", 0.5, 0.3333, 0.2421], ["N", 0.6667, 0.6667, 0.2421], ["N", 0.8333, 1.0, 0.2421], ["N", 0.6667, 0.1667, 0.2421], ["N", 0.8333, 0.5, 0.2421], ["N", 0.0, 0.8333, 0.2421], ["N", 1.0, 0.3333, 0.2421], ["H", 0.3333, 1.0, 0.2645], ["H", 0.1667, 0.1667, 0.2645], ["H", 0.3333, 0.5, 0.2645], ["H", 0.5, 0.8333, 0.2645], ["H", 0.6667, 0.6667, 0.2645], ["H", 0.6667, 0.1667, 0.2645], ["H", 0.8333, 0.5, 0.2645], ["H", 0.0, 0.8333, 0.2645], ["H", 1.0, 0.3333, 0.2645], ["N", 0.251, 0.164, 0.7185], ["O", 0.3475, 0.0537, 0.8349], ["Zr", 0.5089, 0.6746, 0.6804], ["O", 0.454, 0.7984, 0.7083], ["Zr", 0.1885, 0.3738, 0.8875], ["O", 0.6724, 0.3355, 0.6578], ["N", 0.4894, 0.1518, 0.9017], ["Zr", 0.5035, 0.0606, 0.8587], ["O", 0.8342, 0.6454, 0.6563], ["O", 0.9088, 0.3008, 0.705], ["Zr", 0.9784, 0.8302, 0.9308], ["O", 0.0873, 0.498, 0.807], ["O", 0.839, 0.6722, 0.959], ["O", 0.5192, 0.3694, 0.7153], ["Zr", 0.9989, 0.8557, 0.7977], ["O", 0.8797, 0.278, 0.7732], ["O", 0.9472, 0.9616, 0.7642], ["N", 0.8097, 0.9634, 0.7127], ["N", 0.6863, 0.224, 0.8447], ["Sc", 0.7061, 0.1963, 0.6781], ["Zr", 0.0055, 0.6807, 0.6811], ["N", 0.0366, 0.9709, 0.8347], ["N", 0.1955, 0.0157, 0.7845], ["N", 0.999, 0.675, 0.9113], ["Zr", 0.2887, 0.6575, 0.7352], ["O", 0.1498, 0.9936, 0.9063], ["Zr", 0.0431, 0.5895, 0.8378], ["O", 0.2216, 0.7378, 0.8556], ["O", 0.0004, 0.8343, 0.7081], ["Zr", 0.1039, 0.4394, 0.687], ["O", 0.4712, 0.1179, 0.7724], ["Zr", 0.1438, 0.1337, 0.7565], ["O", 0.5214, 0.8897, 0.8629], ["N", 0.5222, 0.4661, 0.7795], ["Zr", 0.7048, 0.5133, 0.7999], ["N", 0.0006, 0.5141, 0.9581], ["Zr", 0.6943, 0.8857, 0.88], ["O", 0.3564, 0.1735, 0.9574], ["O", 0.357, 0.6919, 0.6545], ["Zr", 0.4157, 0.4846, 0.815], ["N", 0.5006, 0.498, 0.6591], ["O", 0.4969, 0.0086, 0.9581], ["N", 0.5367, 0.4183, 0.837], ["Zr", 0.3561, 0.6949, 0.8731], ["O", 0.0269, 0.411, 0.8619], ["Sc", 0.6657, 0.1699, 0.7933], ["O", 0.041, 0.2315, 0.7432], ["O", 0.6995, 0.0171, 0.7738], ["Zr", 0.4926, 0.5345, 0.7421], ["O", 0.6549, 0.483, 0.9063], ["Zr", 0.8392, 0.5072, 0.9322], ["Zr", 0.1067, 0.388, 0.7766], ["Zr", 0.1574, 0.6617, 0.9333], ["O", 0.1151, 0.7624, 0.8052], ["O", 0.8304, 0.6894, 0.7754], ["O", 0.8262, 0.1472, 0.6545], ["Zr", 0.174, 0.0128, 0.6851], ["O", 0.4988, 0.4977, 0.962], ["N", 0.1746, 0.8468, 0.6587], ["Sc", 0.3249, 0.3356, 0.6836], ["O", 0.1661, 0.8485, 0.9577], ["O", 0.661, 0.3372, 0.9583], ["Zr", 0.4646, 0.1682, 0.7309], ["O", 0.3157, 0.1703, 0.6581], ["O", 0.9897, 0.996, 0.9604], ["O", 0.3633, 0.809, 0.7684], ["N", 0.6684, 0.1975, 0.7244], ["N", 0.0013, 0.1993, 0.903], ["Zr", 0.8459, 0.3985, 0.7394], ["O", 0.5334, 0.7036, 0.8197], ["Zr", 0.3174, 0.9306, 0.7962], ["O", 0.8453, 0.535, 0.7101], ["Zr", 0.6805, 0.4101, 0.8651], ["O", 0.3459, 0.8453, 0.913], ["O", 0.3397, 0.6949, 0.9616], ["O", 0.0164, 0.9984, 0.6565], ["O", 0.5254, 0.0199, 0.6572], ["O", 0.3242, 0.3592, 0.9124], ["Zr", 0.3215, 0.0144, 0.9271], ["O", 0.5241, 0.7254, 0.9032], ["Sc", 0.84, 0.9861, 0.6695], ["O", 0.6651, 0.8241, 0.6541], ["Zr", 0.2288, 0.1438, 0.8236], ["N", 0.1621, 0.3371, 0.661], ["O", 0.619, 0.744, 0.7573], ["Zr", 0.8267, 0.1186, 0.7385], ["N", 0.838, 0.5529, 0.8387], ["Zr", 0.4821, 0.3684, 0.932], ["O", 0.3459, 0.992, 0.7072], ["O", 0.1746, 0.6712, 0.7004], ["Zr", 0.874, 0.0587, 0.9351], ["Zr", 0.5428, 0.8242, 0.7865], ["O", 0.1956, 0.2243, 0.8608], ["O", 0.5132, 0.975, 0.8125], ["Zr", 0.8583, 0.2378, 0.8732], ["Zr", 0.3572, 0.8581, 0.6772], ["O", 0.723, 0.376, 0.7755], ["O", 0.2238, 0.5618, 0.9053], ["N", 0.3255, 0.5111, 0.7098], ["N", 0.6501, 0.648, 0.7083], ["Zr", 0.8169, 0.8034, 0.7334], ["O", 0.3176, 0.5151, 0.8542], ["N", 0.8602, 0.8933, 0.9048], ["O", 0.0128, 0.5137, 0.6574], ["N", 0.6906, 0.0228, 0.9097], ["Zr", 0.6596, 0.1793, 0.93], ["Zr", 0.0239, 0.0407, 0.876], ["O", 0.679, 0.8731, 0.9613], ["O", 0.332, 0.5547, 0.7695], ["O", 0.817, 0.1755, 0.9605], ["O", 0.8417, 0.0468, 0.8565], ["Zr", 0.6629, 0.4965, 0.6826], ["Zr", 0.5081, 0.8312, 0.9377], ["N", 0.7971, 0.3375, 0.9033], ["O", 0.0767, 0.5044, 0.7431], ["N", 0.2138, 0.2842, 0.794]]}, "structure_after_r2scan": {"lattice_angstrom": [[9.567, 5.524, 0.0], [-9.567, 5.524, 0.0], [0.0, 0.0, 45.546]], "sites_fractional": [["Ga", 0.0019, 0.4991, 0.6165], ["Ga", 0.1685, 0.8344, 0.6169], ["Ga", 0.0083, 0.0004, 0.6149], ["Ga", 0.1664, 0.332, 0.6195], ["Ga", 0.335, 0.6664, 0.6143], ["Ga", 0.3338, 0.1672, 0.6173], ["Ga", 0.4984, 0.4972, 0.6174], ["Ga", 0.6651, 0.829, 0.6132], ["Ga", 0.5055, 0.0029, 0.6156], ["Ga", 0.6679, 0.3333, 0.616], ["Ga", 0.8332, 0.664, 0.6155], ["Ga", 0.8357, 0.1661, 0.614], ["N", 0.1673, 0.667, 0.6021], ["N", 0.3362, 0.0015, 0.6026], ["N", 0.1698, 0.1693, 0.602], ["N", 0.3327, 0.4978, 0.6023], ["N", 0.502, 0.8357, 0.6008], ["N", 0.5007, 0.3317, 0.6025], ["N", 0.6665, 0.6621, 0.6015], ["N", 0.8372, 0.9976, 0.6018], ["N", 0.6693, 0.1684, 0.6014], ["N", 0.8352, 0.4981, 0.602], ["N", 0.0008, 0.8305, 0.6018], ["N", 0.0025, 0.3339, 0.6023], ["Ga", 0.1664, 0.6669, 0.5593], ["Ga", 0.3336, 0.0006, 0.5596], ["Ga", 0.1677, 0.1682, 0.5594], ["Ga", 0.333, 0.4989, 0.5596], ["Ga", 0.4999, 0.834, 0.5584], ["Ga", 0.4998, 0.3331, 0.5596], ["Ga", 0.6663, 0.665, 0.5589], ["Ga", 0.8343, 0.9998, 0.5588], ["Ga", 0.6667, 0.1671, 0.5588], ["Ga", 0.8338, 0.4995, 0.5592], ["Ga", 0.0002, 0.8328, 0.559], ["Ga", 0.0016, 0.3343, 0.5595], ["N", 0.0, 0.5, 0.545], ["N", 0.1667, 0.8333, 0.545], ["N", 0.0, 0.0, 0.545], ["N", 0.1667, 0.3333, 0.545], ["N", 0.3333, 0.6667, 0.545], ["N", 0.3333, 0.1667, 0.545], ["N", 0.5, 0.5, 0.545], ["N", 0.6667, 0.8333, 0.545], ["N", 0.5, 0.0, 0.545], ["N", 0.6667, 0.3333, 0.545], ["N", 0.8333, 0.6667, 0.545], ["N", 0.8333, 0.1667, 0.545], ["Ga", 0.0, 0.5, 0.502], ["Ga", 0.1667, 0.8333, 0.502], ["Ga", 0.0, 0.0, 0.502], ["Ga", 0.1667, 0.3333, 0.502], ["Ga", 0.3333, 0.6667, 0.502], ["Ga", 0.3333, 0.1667, 0.502], ["Ga", 0.5, 0.5, 0.502], ["Ga", 0.6667, 0.8333, 0.502], ["Ga", 0.5, 0.0, 0.502], ["Ga", 0.6667, 0.3333, 0.502], ["Ga", 0.8333, 0.6667, 0.502], ["Ga", 0.8333, 0.1667, 0.502], ["N", 0.1667, 0.6667, 0.4879], ["N", 0.3333, 1.0, 0.4879], ["N", 0.1667, 0.1667, 0.4879], ["N", 0.3333, 0.5, 0.4879], ["N", 0.5, 0.8333, 0.4879], ["N", 0.5, 0.3333, 0.4879], ["N", 0.6667, 0.6667, 0.4879], ["N", 0.8333, 1.0, 0.4879], ["N", 0.6667, 0.1667, 0.4879], ["N", 0.8333, 0.5, 0.4879], ["N", 0.0, 0.8333, 0.4879], ["N", 1.0, 0.3333, 0.4879], ["Ga", 0.1667, 0.6667, 0.445], ["Ga", 0.3333, 1.0, 0.445], ["Ga", 0.1667, 0.1667, 0.445], ["Ga", 0.3333, 0.5, 0.445], ["Ga", 0.5, 0.8333, 0.445], ["Ga", 0.5, 0.3333, 0.445], ["Ga", 0.6667, 0.6667, 0.445], ["Ga", 0.8333, 1.0, 0.445], ["Ga", 0.6667, 0.1667, 0.445], ["Ga", 0.8333, 0.5, 0.445], ["Ga", 0.0, 0.8333, 0.445], ["Ga", 1.0, 0.3333, 0.445], ["N", 0.0, 0.5, 0.4309], ["N", 0.1667, 0.8333, 0.4309], ["N", 0.0, 0.0, 0.4309], ["N", 0.1667, 0.3333, 0.4309], ["N", 0.3333, 0.6667, 0.4309], ["N", 0.3333, 0.1667, 0.4309], ["N", 0.5, 0.5, 0.4309], ["N", 0.6667, 0.8333, 0.4309], ["N", 0.5, 0.0, 0.4309], ["N", 0.6667, 0.3333, 0.4309], ["N", 0.8333, 0.6667, 0.4309], ["N", 0.8333, 0.1667, 0.4309], ["Ga", 0.0, 0.5, 0.3879], ["Ga", 0.1667, 0.8333, 0.3879], ["Ga", 0.0, 0.0, 0.3879], ["Ga", 0.1667, 0.3333, 0.3879], ["Ga", 0.3333, 0.6667, 0.3879], ["Ga", 0.3333, 0.1667, 0.3879], ["Ga", 0.5, 0.5, 0.3879], ["Ga", 0.6667, 0.8333, 0.3879], ["Ga", 0.5, 0.0, 0.3879], ["Ga", 0.6667, 0.3333, 0.3879], ["Ga", 0.8333, 0.6667, 0.3879], ["Ga", 0.8333, 0.1667, 0.3879], ["N", 0.1667, 0.6667, 0.3739], ["N", 0.3333, 1.0, 0.3739], ["N", 0.1667, 0.1667, 0.3739], ["N", 0.3333, 0.5, 0.3739], ["N", 0.5, 0.8333, 0.3739], ["N", 0.5, 0.3333, 0.3739], ["N", 0.6667, 0.6667, 0.3739], ["N", 0.8333, 1.0, 0.3739], ["N", 0.6667, 0.1667, 0.3739], ["N", 0.8333, 0.5, 0.3739], ["N", 0.0, 0.8333, 0.3739], ["N", 1.0, 0.3333, 0.3739], ["H", 0.3333, 1.0, 0.3515], ["H", 0.1667, 0.1667, 0.3515], ["H", 0.3333, 0.5, 0.3515], ["H", 0.5, 0.8333, 0.3515], ["H", 0.6667, 0.6667, 0.3515], ["H", 0.6667, 0.1667, 0.3515], ["H", 0.8333, 0.5, 0.3515], ["H", 0.0, 0.8333, 0.3515], ["H", 1.0, 0.3333, 0.3515], ["Ga", 0.9966, 0.5001, 0.998], ["Ga", 0.164, 0.8331, 0.9991], ["Ga", 0.9971, 0.9977, 0.0004], ["Ga", 0.1657, 0.3345, 0.0069], ["Ga", 0.3307, 0.6691, 0.0015], ["Ga", 0.3365, 0.1677, 0.9979], ["Ga", 0.5013, 0.5019, 0.0006], ["Ga", 0.6686, 0.8367, 0.0008], ["Ga", 0.4972, 0.0004, 0.9994], ["Ga", 0.6639, 0.3342, 0.9994], ["Ga", 0.8304, 0.6652, 0.9992], ["Ga", 0.8286, 0.1673, 0.0005], ["N", 0.1631, 0.6673, 0.0143], ["N", 0.3306, 0.0, 0.0133], ["N", 0.1682, 0.1667, 0.0129], ["N", 0.3327, 0.5021, 0.0145], ["N", 0.4999, 0.8358, 0.0145], ["N", 0.4978, 0.3326, 0.0142], ["N", 0.6669, 0.6693, 0.0142], ["N", 0.8349, 0.0041, 0.0148], ["N", 0.6625, 0.1671, 0.014], ["N", 0.8299, 0.4989, 0.014], ["N", 0.9983, 0.8324, 0.0139], ["N", 0.9979, 0.3334, 0.0142], ["Ga", 0.1655, 0.667, 0.0567], ["Ga", 0.333, 0.9997, 0.0563], ["Ga", 0.1674, 0.1649, 0.0572], ["Ga", 0.3351, 0.502, 0.0578], ["Ga", 0.5005, 0.8346, 0.057], ["Ga", 0.5001, 0.3327, 0.0567], ["Ga", 0.6676, 0.6674, 0.0569], ["Ga", 0.8335, 0.0006, 0.0571], ["Ga", 0.6654, 0.1668, 0.0567], ["Ga", 0.8326, 0.4999, 0.0565], ["Ga", 0.9997, 0.8323, 0.0566], ["Ga", 0.9979, 0.3338, 0.0575], ["N", 0.0, 0.5, 0.0711], ["N", 0.1667, 0.8333, 0.0711], ["N", 0.0, 0.0, 0.0711], ["N", 0.1667, 0.3333, 0.0711], ["N", 0.3333, 0.6667, 0.0711], ["N", 0.3333, 0.1667, 0.0711], ["N", 0.5, 0.5, 0.0711], ["N", 0.6667, 0.8333, 0.0711], ["N", 0.5, 0.0, 0.0711], ["N", 0.6667, 0.3333, 0.0711], ["N", 0.8333, 0.6667, 0.0711], ["N", 0.8333, 0.1667, 0.0711], ["Ga", 0.0, 0.5, 0.114], ["Ga", 0.1667, 0.8333, 0.114], ["Ga", 0.0, 0.0, 0.114], ["Ga", 0.1667, 0.3333, 0.114], ["Ga", 0.3333, 0.6667, 0.114], ["Ga", 0.3333, 0.1667, 0.114], ["Ga", 0.5, 0.5, 0.114], ["Ga", 0.6667, 0.8333, 0.114], ["Ga", 0.5, 0.0, 0.114], ["Ga", 0.6667, 0.3333, 0.114], ["Ga", 0.8333, 0.6667, 0.114], ["Ga", 0.8333, 0.1667, 0.114], ["N", 0.1667, 0.6667, 0.1281], ["N", 0.3333, 1.0, 0.1281], ["N", 0.1667, 0.1667, 0.1281], ["N", 0.3333, 0.5, 0.1281], ["N", 0.5, 0.8333, 0.1281], ["N", 0.5, 0.3333, 0.1281], ["N", 0.6667, 0.6667, 0.1281], ["N", 0.8333, 1.0, 0.1281], ["N", 0.6667, 0.1667, 0.1281], ["N", 0.8333, 0.5, 0.1281], ["N", 0.0, 0.8333, 0.1281], ["N", 1.0, 0.3333, 0.1281], ["Ga", 0.1667, 0.6667, 0.1711], ["Ga", 0.3333, 1.0, 0.1711], ["Ga", 0.1667, 0.1667, 0.1711], ["Ga", 0.3333, 0.5, 0.1711], ["Ga", 0.5, 0.8333, 0.1711], ["Ga", 0.5, 0.3333, 0.1711], ["Ga", 0.6667, 0.6667, 0.1711], ["Ga", 0.8333, 1.0, 0.1711], ["Ga", 0.6667, 0.1667, 0.1711], ["Ga", 0.8333, 0.5, 0.1711], ["Ga", 0.0, 0.8333, 0.1711], ["Ga", 1.0, 0.3333, 0.1711], ["N", 0.0, 0.5, 0.1851], ["N", 0.1667, 0.8333, 0.1851], ["N", 0.0, 0.0, 0.1851], ["N", 0.1667, 0.3333, 0.1851], ["N", 0.3333, 0.6667, 0.1851], ["N", 0.3333, 0.1667, 0.1851], ["N", 0.5, 0.5, 0.1851], ["N", 0.6667, 0.8333, 0.1851], ["N", 0.5, 0.0, 0.1851], ["N", 0.6667, 0.3333, 0.1851], ["N", 0.8333, 0.6667, 0.1851], ["N", 0.8333, 0.1667, 0.1851], ["Ga", 0.0, 0.5, 0.2281], ["Ga", 0.1667, 0.8333, 0.2281], ["Ga", 0.0, 0.0, 0.2281], ["Ga", 0.1667, 0.3333, 0.2281], ["Ga", 0.3333, 0.6667, 0.2281], ["Ga", 0.3333, 0.1667, 0.2281], ["Ga", 0.5, 0.5, 0.2281], ["Ga", 0.6667, 0.8333, 0.2281], ["Ga", 0.5, 0.0, 0.2281], ["Ga", 0.6667, 0.3333, 0.2281], ["Ga", 0.8333, 0.6667, 0.2281], ["Ga", 0.8333, 0.1667, 0.2281], ["N", 0.1667, 0.6667, 0.2421], ["N", 0.3333, 1.0, 0.2421], ["N", 0.1667, 0.1667, 0.2421], ["N", 0.3333, 0.5, 0.2421], ["N", 0.5, 0.8333, 0.2421], ["N", 0.5, 0.3333, 0.2421], ["N", 0.6667, 0.6667, 0.2421], ["N", 0.8333, 1.0, 0.2421], ["N", 0.6667, 0.1667, 0.2421], ["N", 0.8333, 0.5, 0.2421], ["N", 0.0, 0.8333, 0.2421], ["N", 1.0, 0.3333, 0.2421], ["H", 0.3333, 1.0, 0.2645], ["H", 0.1667, 0.1667, 0.2645], ["H", 0.3333, 0.5, 0.2645], ["H", 0.5, 0.8333, 0.2645], ["H", 0.6667, 0.6667, 0.2645], ["H", 0.6667, 0.1667, 0.2645], ["H", 0.8333, 0.5, 0.2645], ["H", 0.0, 0.8333, 0.2645], ["H", 1.0, 0.3333, 0.2645], ["N", 0.2473, 0.1607, 0.7183], ["O", 0.3424, 0.0443, 0.8349], ["Zr", 0.5106, 0.6743, 0.681], ["O", 0.4499, 0.7922, 0.7087], ["Zr", 0.1814, 0.3625, 0.8873], ["O", 0.6702, 0.33, 0.6574], ["N", 0.4829, 0.1406, 0.9015], ["Zr", 0.4956, 0.0453, 0.8588], ["O", 0.8332, 0.6393, 0.6562], ["O", 0.9008, 0.2878, 0.7052], ["Zr", 0.974, 0.8215, 0.9308], ["O", 0.0784, 0.4911, 0.806], ["O", 0.8348, 0.6635, 0.9589], ["O", 0.5134, 0.364, 0.7149], ["Zr", 0.9912, 0.8463, 0.7974], ["O", 0.8744, 0.2684, 0.7731], ["O", 0.9389, 0.9561, 0.7641], ["N", 0.8, 0.9554, 0.7122], ["N", 0.6774, 0.209, 0.8444], ["Sc", 0.698, 0.1878, 0.6784], ["Zr", 0.0026, 0.6765, 0.6822], ["N", 0.0313, 0.9615, 0.8345], ["N", 0.1887, 0.0045, 0.7841], ["N", 0.9944, 0.6644, 0.9111], ["Zr", 0.2841, 0.6488, 0.7354], ["O", 0.144, 0.9812, 0.906], ["Zr", 0.0349, 0.5782, 0.8377], ["O", 0.2177, 0.7291, 0.8541], ["O", 0.9964, 0.8311, 0.7078], ["Zr", 0.0973, 0.4307, 0.6879], ["O", 0.4662, 0.1065, 0.7732], ["Zr", 0.139, 0.1254, 0.7566], ["O", 0.5161, 0.8744, 0.8622], ["N", 0.5134, 0.4524, 0.7792], ["Zr", 0.6971, 0.5034, 0.7994], ["N", 0.9938, 0.5022, 0.9577], ["Zr", 0.6879, 0.871, 0.8798], ["O", 0.3514, 0.1659, 0.9572], ["O", 0.36, 0.6934, 0.6543], ["Zr", 0.4087, 0.4738, 0.8153], ["N", 0.5009, 0.496, 0.659], ["O", 0.49, 0.9987, 0.958], ["N", 0.5277, 0.404, 0.8363], ["Zr", 0.3477, 0.6857, 0.8737], ["O", 0.0175, 0.3973, 0.8611], ["Sc", 0.6593, 0.1596, 0.7941], ["O", 0.0397, 0.2255, 0.7425], ["O", 0.6923, 0.0085, 0.7739], ["Zr", 0.4869, 0.5248, 0.7422], ["O", 0.6486, 0.4709, 0.9056], ["Zr", 0.8334, 0.4968, 0.9313], ["Zr", 0.1003, 0.3779, 0.7767], ["Zr", 0.1518, 0.6513, 0.9336], ["O", 0.1044, 0.7511, 0.8049], ["O", 0.8221, 0.681, 0.7749], ["O", 0.8202, 0.1423, 0.6542], ["Zr", 0.1712, 0.01, 0.6853], ["O", 0.4958, 0.4914, 0.9615], ["N", 0.1713, 0.842, 0.6587], ["Sc", 0.3235, 0.3332, 0.6838], ["O", 0.1617, 0.839, 0.9577], ["O", 0.6559, 0.3298, 0.9582], ["Zr", 0.4599, 0.1628, 0.7323], ["O", 0.3124, 0.1672, 0.6579], ["O", 0.9858, 0.9878, 0.9602], ["O", 0.3571, 0.7984, 0.7687], ["N", 0.6611, 0.1935, 0.724], ["N", 0.9941, 0.188, 0.9027], ["Zr", 0.84, 0.3882, 0.7395], ["O", 0.5346, 0.6906, 0.8187], ["Zr", 0.3086, 0.9171, 0.7968], ["O", 0.8426, 0.5272, 0.7101], ["Zr", 0.6709, 0.3967, 0.8641], ["O", 0.34, 0.8338, 0.9124], ["O", 0.3335, 0.6853, 0.9616], ["O", 0.0145, 0.9961, 0.656], ["O", 0.5196, 0.0139, 0.6569], ["O", 0.3186, 0.3492, 0.9122], ["Zr", 0.3174, 0.0058, 0.927], ["O", 0.5171, 0.7146, 0.9036], ["Sc", 0.8388, 0.9838, 0.6697], ["O", 0.6656, 0.8206, 0.6538], ["Zr", 0.2231, 0.1332, 0.8235], ["N", 0.1587, 0.3336, 0.6609], ["O", 0.6102, 0.7354, 0.7566], ["Zr", 0.8248, 0.1093, 0.7393], ["N", 0.8282, 0.5393, 0.8382], ["Zr", 0.4776, 0.3602, 0.9317], ["O", 0.3442, 0.9903, 0.7072], ["O", 0.1722, 0.6683, 0.7008], ["Zr", 0.868, 0.0477, 0.9347], ["Zr", 0.538, 0.816, 0.7871], ["O", 0.1889, 0.2133, 0.8606], ["O", 0.505, 0.9617, 0.8129], ["Zr", 0.8504, 0.2244, 0.8731], ["Zr", 0.3529, 0.8537, 0.6782], ["O", 0.7166, 0.3657, 0.7755], ["O", 0.2138, 0.5496, 0.9054], ["N", 0.3241, 0.5068, 0.7092], ["N", 0.6474, 0.641, 0.7082], ["Zr", 0.8085, 0.796, 0.7338], ["O", 0.3109, 0.5072, 0.8541], ["N", 0.8552, 0.8824, 0.9048], ["O", 0.0112, 0.5083, 0.6577], ["N", 0.6822, 0.0108, 0.9096], ["Zr", 0.6553, 0.1691, 0.9301], ["Zr", 0.0183, 0.0293, 0.8758], ["O", 0.6732, 0.8623, 0.9611], ["O", 0.3241, 0.5427, 0.7694], ["O", 0.8128, 0.1665, 0.9603], ["O", 0.8341, 0.0321, 0.8563], ["Zr", 0.6602, 0.4899, 0.683], ["Zr", 0.5034, 0.8215, 0.9376], ["N", 0.7893, 0.3246, 0.9032], ["O", 0.0727, 0.4917, 0.7416], ["N", 0.2061, 0.273, 0.7938]]}, "definitions": "The barrier for holes is the channel's valence edge less the insulator's, and that for electrons is the insulator's conduction edge less the channel's. By our own rule, the glass's valence edge passes over one filled level for every 20 anions, which in oxides usually puts it 0.2 to 0.7 eV under the highest, and with nitrogen can put it further. Its conduction edge passes over up to as many empty levels that are spread over fewer than ten atoms.", "run_times": ["r²SCAN and HSE06 on the channel's crystal (4 atoms): 11 s on 16 vCPUs (Intel Xeon).", "melt, quench and vibrations of the glass with PET-MAD, 6 runs (105 atoms): 1,073 to 1,722 s each on 4 vCPUs (AMD EPYC, Intel Xeon).", "r²SCAN relaxation of the glass in the DFT code, 6 runs (105 atoms): 240 to 597 s each on 16 vCPUs (Intel Xeon).", "levels of the glass in the DFT code, once with HSE06 and twice with dielectric-dependent PBE0, 6 runs (105 atoms): 336 to 486 s each on 16 vCPUs (Intel Xeon).", "melt and quench of the insulator on the channel with PET-MAD, 10 runs (284 atoms): 805 to 1,243 s each on 16 vCPUs (AMD EPYC, Intel Xeon).", "r²SCAN relaxation of the stack in the DFT code, 10 runs (374 atoms): 379 to 1,194 s each on 16 vCPUs (Intel Xeon)."]}